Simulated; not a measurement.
{"formula": "LaNiPN", "space_group": "P4/nmm", "property": "orbital make-up of the electronic states", "method": {"name": "r²SCAN, with Löwdin's projections of the states", "program": "our DFT code", "known_error": "In our tests on 61 crystals, our DFT code and VASP agreed within 0.05 eV on a centre and 1 point on a share nine times in ten, but another choice of orbitals often changes a share by 10 to 60% of itself, and typically moves a centre by 0.1 eV, or by 0.3 for an early metal's d and 0.7 for a metal's p."}, "notes": ["Our DFT code projects the states on free atoms' orbitals, made orthogonal by Löwdin's method, and our own script averages over energy, so counts and shares are approximate.", "A shell's centre is the mean energy of the middle 80% of its filled states, over all its element's atoms, and its marks are the means around their 10% and 90% points. Its count includes its share of the bonds, so a formally empty shell has one too.", "What a shell has below the lowest energy that is counted, as in the 2s bands of N, O and F, is left out, so its count can be short.", "Energies are from the Fermi level, and states are counted down to −12 eV. A shell may have gaps between its marks, so its centre is a mean and needn't be a level. Weight in a distant band can pull a mark far out, and the centre too.", "Densities of states are of both spins, and are converged to about 5%, except beside narrow peaks and in dips. Those at the Fermi level are averaged over about 0.1 eV, so beside a steep edge they take in its tail.", "The rest of the states lies in shells that aren't named, such as most elements' outer s, or in no orbital, as between the atoms. Most metals' empty p shells aren't projected on, so their neighbours' counts and shares take in part of that weight.", "The d shell of La is wide enough to take in part of the neighbours' states, so its weight in the filled states and at the Fermi level can be too high.", "The f shell of La is empty in the free atom, so its count is mixed in from other states, and its weight in the filled states and at the Fermi level depends much on the projection."], "values": {"filled_shells": {"La 5d": {"electrons_per_atom": 1.8, "centre_eV": -3.51, "lower_mark_eV": -7.4, "upper_mark_eV": -0.5}, "La 4f": {"electrons_per_atom": 0.2, "centre_eV": -2.51, "lower_mark_eV": -6.3, "upper_mark_eV": -0.3}, "Ni 3d": {"electrons_per_atom": 8.9, "centre_eV": -2.53, "lower_mark_eV": -4.5, "upper_mark_eV": -0.9}, "P 3p": {"electrons_per_atom": 3.2, "centre_eV": -5.28, "lower_mark_eV": -7.8, "upper_mark_eV": -1.7}, "N 2p": {"electrons_per_atom": 4.0, "centre_eV": -4.14, "lower_mark_eV": -6.2, "upper_mark_eV": -2.2}}, "states_at_the_fermi_level_per_eV_per_atom": 0.34, "mean_states_per_eV_per_atom_in_ranges_from_the_fermi_level": {"−1.5 to 0 eV": 0.47, "−0.3 to 0 eV": 0.4, "0 to 0.3 eV": 0.28, "0 to 1.5 eV": 0.23}, "shares_at_the_fermi_level_percent": {"Ni 3d": 38, "La 5d": 23, "P 3p": 16, "N 2p": 8, "La 4f": 7, "the rest": 8}, "states_at_the_fermi_level_per_eV_per_atom_of_its_element": {"La 5d": 0.31, "La 4f": 0.094, "Ni 3d": 0.52, "P 3p": 0.23, "N 2p": 0.11}}, "structure": {"origin_choice": 2, "cell": {"a": 3.818, "c": 8.053}, "sites": [["La", "2c", 0.25, 0.25, 0.3298], ["Ni", "2a", 0.75, 0.25, 0], ["P", "2c", 0.25, 0.25, 0.8542], ["N", "2c", 0.25, 0.25, 0.6406]], "relaxed_in": "r²SCAN", "starting_structure": "a calculated one from the Alexandria database"}, "ground_state": {"method": "r²SCAN", "program": "our DFT code", "energy_above_hull_meV_per_atom": 0, "magnetic_order": "none"}, "notes_on_the_results": {"notes": ["Within 1.5 eV of the Fermi level the density of states, per eV and atom and averaged over about 0.1 eV, is highest (0.68) at −0.60 eV. It stays above half of that from −0.93 to +0.03 eV. Within 1.5 eV of the Fermi level it is lowest (0.18) at +0.90 eV."]}, "run_times": {"this_property": ["Our DFT code, r²SCAN single point with density of states (8 atoms, 405 k-points, 2,312-point k-mesh for the density of states): 34 s on 4 vCPUs (AMD EPYC)."]}}